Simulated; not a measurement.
{"formula": "KSrFeCl5", "space_group": "C2/c", "property": "magnetic ordering temperature, exchange couplings and magnons", "method": {"name": "r²SCAN+U+rVV10 (U = 2.5 eV on Fe) fit to collinear orders' energies, with a classical Monte Carlo", "program": "The DFT code and UppASD 6.0.2", "known_error": "On oxides and fluorides with a U it was mostly too low, and came within a quarter of the measured ordering temperature for 7 of 9 in our first test but only 1 of 11 in a second, where it gave 0.1 to 2 times the measured one, and it was far too high for a ferromagnetic iodide."}, "notes": ["These values belong to the calculated collinear order, which may well not be the real one, and another order would have others.", "The couplings are from the energies of collinear orders, with the relaxed crystal held. 15 runs were made, in cells of up to 32 atoms. The k-meshes have 12 to 27 points.", "The model leaves out anisotropy, which can hold a collinear order against a small gain.", "The Curie–Weiss temperature is much rougher than an ordering temperature, and can have the wrong sign where couplings compete.", "A coupling's neighbours are the number of such pairs that an atom of its first site has, on average.", "With the same couplings, quantum spins S would have mean-field and Curie–Weiss temperatures (S + 1)/S times as large as these classical ones.", "With a U the couplings and magnons may still be too strong. Classical spins order too low, which can hide that in the temperature.", "The remaining notes are on the crystal's structure and ground state.", "In our tests on five chlorides and bromides, the gap in r²SCAN with a U was up to 1.5 eV too narrow.", "r²SCAN+U+rVV10 can choose the wrong magnetic order, or give one to a crystal that really has none."], "caution": "Some of these results are doubtful; see the notes after them.", "values": {"curie_temperature_K": null, "mean_field_temperature_K": null, "curie_weiss_temperature_K": -1.0, "model_keeps_the_order": false, "magnon_bandwidth_meV": null, "mean_spins_with_what_they_induce_μB": {"Fe": 4.0}, "chief_couplings": [{"pair": "Fe–Fe", "distance_Å": 5.52, "neighbours": 2, "J_meV": 0.0}, {"pair": "Fe–Fe", "distance_Å": 6.59, "neighbours": 2, "J_meV": 0.01}, {"pair": "Fe–Fe", "distance_Å": 7.5, "neighbours": 4, "J_meV": -0.05}, {"pair": "Fe–Fe", "distance_Å": 7.91, "neighbours": 2, "J_meV": -0.01}, {"pair": "Fe–Fe", "distance_Å": 8.83, "neighbours": 2, "J_meV": 0.0}, {"pair": "Fe–Fe", "distance_Å": 9.18, "neighbours": 2, "J_meV": -0.02}]}, "structure": {"cell": {"a": 8.831, "b": 12.131, "c": 9.839, "beta": 111.62}, "sites": [["K", "4e", 0, 0.3543, 0.25], ["Sr", "4a", 0, 0, 0], ["Fe", "4e", 0, 0.6808, 0.25], ["Cl", "4e", 0, 0.1058, 0.25], ["Cl", "8f", 0.1312, 0.2095, 0.6345], ["Cl", "8f", 0.1626, 0.4327, 0.9399]], "relaxed_in": "r²SCAN+U+rVV10 (U = 2.5 eV on Fe)", "starting_structure": "a calculated one from the Alexandria database"}, "ground_state": {"method": "r²SCAN+U+rVV10", "program": "dft", "energy_above_hull_meV_per_atom": 95, "magnetic_order": "ferromagnetic", "kind_of_order_is_decided_in_this_method": false}, "notes_on_the_results": {"notes": ["They are fitted to E = −Σ J e·e over pairs of unit vectors, so a positive J favours parallel spins. There are 6 couplings, out to 9.2 Å, which take in those of longer bonds. The fit misses the energies by 0.00 meV per spin, where those energies span 0.24 meV per spin. One of the orders lies 0.23 meV per spin below the calculated order.", "All of one atom's couplings add up to: Fe −0.26 meV.", "Cooled in UppASD, the model ends in a spiral with a period of about 13 Å, 0.24 meV per spin below this order. In that state the Fe–Fe pairs at 7.50 Å that are parallel in this order have a mean cosine of −0.96, and the Fe–Fe pairs at 9.18 Å that are parallel in this order have a mean cosine of −0.42.", "In a classical Monte Carlo (UppASD) the cooled state orders at 0.45 K, against 0.83 K in mean field. Since that state isn't the collinear order that was calculated, neither of its temperatures is given as a value.", "The remaining notes are on the crystal's structure and ground state.", "The magnetic order is undecided, since the lowest states are too close to rank with confidence.", "The gap depends on the order: in r²SCAN+U+rVV10 and on the same k-points, another state, with opposed spins and no net moment, has a gap that is 0.05 eV wider."]}, "run_times": {"this_property": ["r²SCAN+U+rVV10 single point, 15 runs (spin-polarised): from 9 s (32 atoms, 12 k-points) to 40 s (16 atoms, 3×3×3 k-mesh) on 16 vCPUs, summing to 4.8 min.", "UppASD, classical Heisenberg Monte Carlo temperature scan with the model's ground state (2 spins and 14 couplings per cell, supercells of some thousands of spins): 28 s on 16 vCPUs (AMD EPYC).", "Together these used 84 vCPU-minutes."]}}